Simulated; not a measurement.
{"formula": "Li5ScO4", "space_group": "P2/m", "property": "Bader charges", "method": {"name": "r²SCAN, with Bader's analysis of the density", "program": "our DFT code", "known_error": "In our tests on over 100 crystals, our DFT code's and VASP's mean charges of an element differed by 0.01 e in the median, and by about 0.3 e at most, in perchlorates, where our DFT code's match a calculation with all the electrons."}, "notes": ["A Bader charge is not an oxidation state: in a salt it's usually smaller, and in an alloy it also counts how the atoms share the space.", "Our own script averages the atoms' charges, and gives any maximum of the density on a bond between two like atoms of a non-metal or metalloid to those atoms.", "The remaining notes are on the crystal's structure and ground state.", "The gap in r²SCAN is typically 20 to 30% too narrow, by our tests."], "values": {"mean_charges_e": {"Li": 0.87, "Sc": 2.03, "O": -1.6}, "mean_basin_volumes_Å3": {"Li": 2.9, "Sc": 8.4, "O": 16.2}}, "structure": {"cell": {"a": 5.155, "b": 3.162, "c": 5.363, "beta": 91.56}, "sites": [["Li", "1a", 0, 0, 0], ["Li", "2m", 0.3838, 0, 0.679], ["Li", "2n", 0.3507, 0.5, 0.1482], ["Sc", "1f", 0, 0.5, 0.5], ["O", "2m", 0.2283, 0, 0.3396], ["O", "2n", 0.2538, 0.5, 0.8138]], "relaxed_in": "r²SCAN", "starting_structure": "a calculated one from the Open Quantum Materials Database"}, "ground_state": {"method": "r²SCAN", "program": "our DFT code", "energy_above_hull_meV_per_atom": 27, "magnetic_order": "none"}, "run_times": {"this_property": ["Our DFT code, r²SCAN single point with Bader charges (10 atoms, 400 k-points): 20 s on 4 vCPUs (Intel Xeon)."]}}